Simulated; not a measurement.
{"formula": "La2Co2Al", "space_group": "C2/c", "property": "altermagnetism and spin splitting", "method": {"name": "r²SCAN", "program": "dft", "known_error": "Its classing of a given order agreed with a second analysis for all 137 antiferromagnets in our tests, so it is as sure as the calculated order and structure."}, "notes": ["These values belong to the calculated collinear order, which may well not be the real one, and another order would have others.", "In the calculated order, spins are parallel out to 2.38 Å, and opposed in all of the Co–Co pairs at 3.20 Å and in 2/3 at 4.28 Å. The real crystal's pattern can be another.", "The remaining notes are on the crystal's structure and ground state.", "r²SCAN puts the magnetic metals Cr, Fe and Co too low in energy beside many of their compounds, so one that has been made can seem unstable, most of all where that element is among its competing phases.", "r²SCAN can give a metal moments that are too large, or that the real one lacks, and can choose the wrong order."], "caution": "The crystal's structure or ground state is in some doubt; see the notes after the results.", "structure": {"cell": {"a": 9.517, "b": 5.791, "c": 7.835, "beta": 105.07}, "sites": [["La", "8f", 0.1448, 0.1465, 0.1481], ["Co", "8f", 0.1439, 0.3515, 0.5105], ["Al", "4e", 0, 0.6174, 0.25]], "relaxed_in": "r²SCAN", "starting_structure": "a calculated one from the Alexandria database"}, "values": {"is_altermagnet": false, "largest_spin_moment_within_a_sphere_μB": 1.08, "best_other_order_less_best_altermagnet_meV_per_magnetic_atom": -11}, "ground_state": {"method": "r²SCAN", "program": "dft", "energy_above_hull_meV_per_atom": 117, "magnetic_order": "antiferromagnetic"}, "notes_on_the_results": {"notes": ["It isn't an altermagnet, since a translation takes one spin's atoms to the other's, which makes the two spins' bands the same at every k-point. Of the orders that were searched, the best altermagnet lies 11 meV per Co higher. That compares the best order of each sort on the structure and k-points of the search's rougher runs, and so leaves out what each gains by relaxing.", "The remaining notes are on the crystal's structure and ground state.", "Learned potentials relaxed some other structures of this formula and put them higher, and DFT didn't calculate them, so one may still be lower."]}}